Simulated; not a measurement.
{"formula": "TaRuBe", "space_group": "P-62m", "property": "optical response and colour of a metal", "method": {"name": "r²SCAN", "program": "dft", "known_error": "In our tests on 21 metals, its reflectance near 633 nm missed the measured one by 4 percentage points in the median, but by 19 to 28 in copper, TiN and AuAl₂, and in an earlier test by 38 in VN."}, "notes": ["The spectrum is that of independent particles, without local fields or spin–orbit coupling. The free electrons' damping isn't calculated, but taken as 0.1 eV. The transitions between bands are smeared by 0.1 eV, and their lifetimes, which would smooth peaks and dips, are left out.", "A reflectance is a flat surface's at normal incidence, and the colour is that of its mirror reflection in daylight. They and ε are means over polarisations. The film is free-standing and has that mean ε, and the sunlight is AM1.5G. The sphere is far smaller than the wavelength, and a value for a range is a mean over photon energy. The dip is the lowest clear local minimum from 390 to 750 nm, and its place is only rough.", "The lowest plasmon is taken as the first energy at which ε₁ rises through zero with an ε₂ under 2, or under 5 if that zero is sharp. The strongest peak of energy loss can lie far higher. Over 8 eV ε₁ often grazes zero, so the plasmon can be many eV wide, and another zero could have counted. Its energy hasn't been tested against measurement."], "values": {"unscreened_plasma_energy_of_free_electrons_eV": 2.64, "least_unscreened_plasma_energy_over_polarisations_eV": 2.3, "polarisation_of_plasmon_and_onset": "along c", "lowest_plasmon_eV": 8.42, "interband_onset_eV": null, "reflectance_percent": {"450 nm": 54, "550 nm": 58, "633 nm": 56, "650 nm": 56}, "permittivity_at_633_nm": {"ε1": 20, "ε2": 31}, "dip_in_reflectance": {"wavelength_nm": 420, "reflectance_percent": 53}, "interband_ε2": {"0.5 eV": 6.4, "0.75 eV": 6.5, "1 eV": 7.5, "1.25 eV": 17, "1.5 eV": 29, "2 eV": 31, "3 eV": 25, "5 eV": 14}, "colour_CIELAB": {"L*": 80, "a*": -1, "b*": 3, "C*": 3}, "sunlight_absorbed_by_an_opaque_piece_percent": 46, "daylight_through_a_10_nm_film_percent": 13, "width_of_hyperbolic_range_eV": 0.0, "absorption_of_a_small_sphere_in_water_um2_per_um3": {"400 to 700 nm": 7.4, "700 to 1350 nm": 1.7}, "mean_interband_ε2_from_800_to_2500_nm": 13}, "structure": {"cell": {"a": 6.542, "c": 3.132}, "sites": [["Ta", "3f", 0.4082, 0, 0], ["Ru", "3g", 0.7452, 0, 0.5], ["Be", "1a", 0, 0, 0], ["Be", "2d", "1/3", "2/3", 0.5]], "relaxed_in": "r²SCAN", "starting_structure": "a guess, made by putting other elements into another crystal's structure, and relaxing or resizing it with learned potentials"}, "ground_state": {"method": "r²SCAN", "program": "dft", "energy_above_hull_meV_per_atom": 0, "magnetic_order": "none"}, "notes_on_the_results": {"notes": ["The free electrons' plasma energy is 2.64 eV (2.3 across c and 3.2 along c). The plasmon is given for light polarised along c, where the crystal conducts best. That polarisation's ε₁ first rises through zero at 0.52 eV, but with an ε₂ of 11 that is too damped to count as a plasmon. The lowest zero that is sharp, or has little loss, is the plasmon at 8.42 eV.", "Up to 8 eV, the mean ε₂ of the transitions between bands has a local peak of 33 at 1.7 eV. For light polarised along c, the ε₂ of the transitions between bands is already over 1 at 0.3 eV, the lowest energy that is looked at, so no onset is given. A clear window, in which it stays under 1 just above the plasmon, is looked for only where the plasmon lies under 5 eV.", "At 633 nm, depending on the polarisation, it reflects 54% across c and 60% along c, a contrast of 6 points.", "Between 0.5 and 5 eV, a small sphere of it in water absorbs with its most prominent peak at 0.51 eV, where its cross-section for each volume is 4.5 μm² per μm³ and ε is −1.6 + 11i for the polarisation that absorbs most. By 5 eV that cross-section has risen further, to 39. The sphere's plasmon needs ε₁ near −3.5 and a small ε₂.", "From 3.58 eV to 4.14 eV, ε₁ is negative for one polarisation and positive for another. But to count as hyperbolic it has to be larger in size than ε₂ in both, and no such range is 0.05 eV wide. Within that stretch it comes nearest at 4.00 eV, where ε is −2.6 + 21i across c and 1.8 + 21i along c."]}, "run_times": {"this_property": ["r²SCAN single point with independent-particle optics (9 atoms, 686 k-points, 115 bands, k·p interpolation between the k-points): 79 s on 4 vCPUs (Intel Xeon)."]}}